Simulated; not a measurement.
{"formula": "NdCu3Ru4O12", "space_group": "Im-3", "property": "band gap", "method": {"name": "HSE06, without phonons or spin–orbit coupling", "program": "our DFT code", "known_error": "In our tests HSE06 and r²SCAN disagreed on which magnets are half-metals, as on Co₂MnSi and Co₂FeSi, and we have no test of one spin's gap against measurement."}, "notes": ["HSE06 exaggerates a metal's splitting of the spins, and can make a half-metal of one that really has no such gap, or no moments.", "The calculation keeps the crystal's symmetry, so it could miss a gap that needs orbitals or charges to order, or atoms to pair.", "Spin–orbit coupling, which is left out, can open a gap in a partly filled 4d or 5d shell.", "An atomic sphere holds only a third to three quarters of a 4d or 5d ion's spin.", "The remaining notes are on the crystal's structure and ground state.", "Nd is calculated as trivalent, with its 4f electrons held in the core, so their moment and levels are left out. Its PAW file is pslibrary's, regenerated with an added f projector that was set by agreement with VASP.", "r²SCAN binds monovalent Cu in oxides too weakly against divalent Cu and the metal, by about 0.1 eV for each Cu atom in our test against measurement. So it makes Cu₂O unstable against CuO and Cu, though the real one is stable.", "Without a U, r²SCAN can turn an insulating oxide or halide with moments into a metal.", "r²SCAN can give a metal moments that are too large, or that the real one lacks, and can choose the wrong order."], "caution": "Some of these results are doubtful; see the notes after them.", "values": {"band_gap_eV": 0.0, "gap_of_one_spin_eV": 2.7, "sizes_of_the_largest_moments_within_atomic_spheres_μB": {"Ru": 1.08, "Cu": 0.68}}, "structure": {"cell": {"a": 7.455}, "sites": [["Nd", "2a", 0, 0, 0], ["Cu", "6b", 0, 0.5, 0.5], ["Ru", "8c", 0.25, 0.25, 0.25], ["O", "24g", 0, 0.171, 0.3062]], "relaxed_in": "r²SCAN", "starting_structure": "a measured one from the Crystallography Open Database"}, "ground_state": {"method": "r²SCAN", "program": "our DFT code", "energy_above_hull_meV_per_atom": 14, "band_gap_eV": 0.0, "magnetic_order_without_4f_moments": "ferrimagnetic"}, "notes_on_the_results": {"notes": ["It is a half-metal in HSE06: the majority spin has a gap of 2.70 eV, with the Fermi level about 0.8 eV above the gap's lower edge.", "HSE06's state is the lower of two that were found with the d or f orbitals filled differently, by 31 meV per atom.", "In r²SCAN it is a half-metal too.", "The remaining notes are on the crystal's structure and ground state.", "The ground state leaves out spin–orbit coupling, which is strong on Ru, and can change or remove the moments, and with them the order and any gap."]}, "run_times": {"this_property": ["Our DFT code, HSE06 single point with band energies (20 atoms, 5×5×5 k-mesh, bands at 6 k-points, spin-polarised): 8.6 min on 16 vCPUs (AMD EPYC).", "Our DFT code, HSE06 single point with band energies (20 atoms, 5×5×5 k-mesh, bands at 6 k-points, spin-polarised): 9.1 min on 32 vCPUs (AMD EPYC).", "Our DFT code, PBEsol+U single point, 6 runs (20 atoms, 3×3×3 k-mesh, spin-polarised): 13 s to 1.9 min each on 4 vCPUs (AMD EPYC), summing to 5.5 min.", "Our DFT code, PBEsol+U search for the lowest filling of the orbitals (20 atoms, 3×3×3 k-mesh, spin-polarised, light settings): 4.9 min on 4 vCPUs (AMD EPYC).", "Together these used 7.8 vCPU-hours."]}}